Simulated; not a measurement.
{"formula": "Ag2Au3F6", "space_group": "R-3c", "property": "band gap", "method": {"name": "HSE06, without phonons or spin–orbit coupling, but for the values that name the coupling", "program": "dft", "known_error": "In our tests HSE06 closed several narrow gaps, of up to 0.3 eV, and an optical one of 0.75 eV. A zero can also be false where the real crystal has a lower symmetry."}, "notes": ["The calculation keeps the crystal's symmetry, so it could miss a gap that needs orbitals or charges to order, or atoms to pair."], "structure": {"cell": {"a": 5.223, "c": 43.402}, "sites": [["Ag", "12c", 0, 0, 0.1667], ["Au", "18e", 0.3346, 0, 0.25], ["F", "36f", -0.0001, 0.3324, 0.8707]], "relaxed_in": "r²SCAN", "starting_structure": "a calculated one from the Alexandria database"}, "values": {"band_gap_eV": 0.0, "band_gap_with_spin_orbit_eV": 0.0}, "ground_state": {"method": "r²SCAN", "program": "dft", "energy_above_hull_meV_per_atom": 82, "band_gap_eV": 0.0, "band_gap_with_spin_orbit_eV": 0.0, "magnetic_order": "none"}, "notes_on_the_results": {"notes": ["When HSE06 is made self-consistent with spin–orbit coupling, there is still no gap.", "The remaining notes are on the crystal's structure and ground state.", "The ground state's Fermi level lies about 0.3 eV below a gap of about 0.6 eV, with 2 holes between them for every 22 atoms."]}, "run_times": {"this_property": ["HSE06 single point with band energies (22 atoms, 50 k-points, bands at 7 k-points): 76 s on 16 vCPUs (AMD EPYC).", "HSE06 single point (22 atoms, 50 k-points): 35 s on 16 vCPUs (AMD EPYC).", "r²SCAN+SOC single point with band energies (22 atoms, 100 k-points, with a search for the band edges over many further k-points): 33 s on 16 vCPUs (AMD EPYC).", "HSE06+SOC single point with band energies (22 atoms, 50 k-points, bands at 3 k-points): 10 min on 16 vCPUs (AMD EPYC).", "Together these used 3.4 vCPU-hours."]}}